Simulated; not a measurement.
{"formula": "K3Mg(CO3)(PO4)", "space_group": "Pmmn", "property": "relaxed structure and formation energy", "method": {"name": "r²SCAN", "program": "dft", "known_error": "On oxides and halides in our tests, it missed measured formation enthalpies by 0.07 eV per atom and volumes by 1% on average. Its competing phases and elements may have used any of our builds. Put on one zero, their energies agreed within 0.13 meV per atom in nine of ten, but about one magnetic run in fifty ended in another state."}, "notes": ["A learned potential took the relaxation's first steps, and DFT finished it. No distortion of lower symmetry was looked for, except any that an order of spins or orbitals brings, so the crystal may be unstable against one.", "The hull is built from a list of measured and predicted phases of these elements, in the same method. Most of those were relaxed by a learned potential and then loosely by DFT, which in a few left the potential's cell as it was.", "A label such as K1 counts that element's sites, in the structure's order.", "The gap in r²SCAN is typically 20 to 30% too narrow, by our tests."], "values": {"formation_energy_eV_per_atom": -2.368, "energy_above_hull_meV_per_atom": 0, "cohesive_energy_eV_per_atom": 5.07, "band_gap_eV": 5.45, "gap_is_direct": true, "least_direct_gap_eV": 5.45, "density_g_per_cm3": 2.76, "volume_Å3_per_atom": 13.73, "magnetic_order": "none", "dimensions_of_bonding": 3, "is_polar": false, "nearest_neighbours_Å": {"C–O": 1.28, "P–O": 1.54, "Mg–O": 1.99, "K–O": 2.7}, "neighbours": {"K1": "6 O (2 at 2.70, 2 at 2.72 and 2 at 2.81 Å) and 4 C (2 at 3.14 and 2 at 3.39 Å) [6 more O at 3.59 to 3.65 Å]", "K2": "9 O at 2.76 to 3.06 Å [1 more O at 3.61 Å]", "Mg": "6 O (2 at 1.99 and 4 at 2.15 Å) [MgO₆ octahedron, angles 62 to 102°]", "C": "3 O (1 at 1.28 and 2 at 1.30 Å) and 4 K (2 at 3.14 and 2 at 3.39 Å)", "P": "4 O at 1.54 Å", "O1": "1 C at 1.28 Å and 4 K (2 at 2.76 and 2 at 2.81 Å)", "O2": "1 P at 1.54 Å, 1 Mg at 2.15 Å and 3 K (1 at 2.72 and 2 at 2.84 Å)", "O3": "1 P at 1.54 Å, 1 Mg at 1.99 Å and 4 K (2 at 2.82 and 2 at 3.06 Å)", "O4": "1 C at 1.30 Å, 1 Mg at 2.15 Å and 3 K (1 at 2.70 and 2 at 2.78 Å)"}, "shortest_distances_of_other_pairs_Å": {"K–P": 3.22, "K–K": 3.24, "K–Mg": 3.36}, "lowest_mixture_of_other_formulas": [{"formula": "KMgPO4", "space_group": "P2_1/c", "share_of_atoms": 0.538, "formation_energy_eV_per_atom": -2.721, "structure_is_from": "the Materials Project"}, {"formula": "K2CO3", "space_group": "P2_1/c", "share_of_atoms": 0.462, "formation_energy_eV_per_atom": -1.914, "structure_is_from": "the Materials Project"}], "energy_above_that_mixture_meV_per_atom": -19}, "structure": {"origin_choice": 2, "cell": {"a": 5.606, "b": 6.785, "c": 9.388}, "sites": [["K", "2a", 0.25, 0.25, 0.0696], ["K", "4e", 0.25, 0.5111, 0.7068], ["Mg", "2b", 0.25, 0.75, 0.35], ["C", "2b", 0.25, 0.75, 0.081], ["P", "2a", 0.25, 0.25, 0.421], ["O", "2b", 0.25, 0.75, 0.9448], ["O", "4e", 0.25, 0.0647, 0.3261], ["O", "4f", 0.0256, 0.25, 0.5161], ["O", "4f", 0.5529, 0.25, 0.8466]], "relaxed_in": "r²SCAN", "before_relaxation": {"source": "a calculated one from the Alexandria database", "space_group": "Pmmn", "origin_choice": 2, "cell": {"a": 5.678, "b": 6.947, "c": 9.496}, "sites": [["K", "2a", 0.25, 0.25, 0.0704], ["K", "4e", 0.25, 0.51, 0.7077], ["Mg", "2b", 0.25, 0.75, 0.3512], ["C", "2b", 0.25, 0.75, 0.0818], ["P", "2a", 0.25, 0.25, 0.4218], ["O", "2b", 0.25, 0.75, 0.9459], ["O", "4e", 0.25, 0.067, 0.3274], ["O", "4f", 0.0267, 0.25, 0.517], ["O", "4f", 0.5535, 0.25, 0.8456]]}}, "notes_on_the_results": {"notes": ["Through its 6 O, Mg shares an edge with 1 C, and corners with 4 P. Through its 3 O, C shares an edge with 1 Mg. Through its 4 O, P shares corners with 4 Mg. That count leaves out K.", "The formation energy is relative to bcc K, hcp Mg, graphite, black P (measured enthalpies usually start from red P or else from white P, which lies higher) and O₂ molecules.", "No other structure of this formula was found to lie lower.", "No moments survive from a start with parallel spins.", "The band gap is direct, at Γ. The valence bands are as high at a point near k = (0, 0.27, 0), to within 0.01 eV. Here k is in the reciprocal axes of the conventional cell."]}, "run_times": {"relaxation_and_ground_state": ["The learned potential PET-MAD, first guess at the structure, which DFT may not use (26 atoms): 10 s on 4 vCPUs (Intel Xeon).", "r²SCAN single point (26 atoms, 36 k-points, spin-polarised): 40 s on 4 vCPUs (Intel Xeon).", "r²SCAN single point (26 atoms, 120 k-points): 18 s on 16 vCPUs (Intel Xeon).", "r²SCAN relaxation (26 atoms, 36 k-points, 5 steps): 15 s on 16 vCPUs (Intel Xeon).", "r²SCAN single point with band energies (26 atoms, 36 k-points, bands at 56 k-points): 30 s on 16 vCPUs (Intel Xeon).", "r²SCAN single point with band energies (26 atoms, 36 k-points, bands at 12 k-points): 29 s on 4 vCPUs (Intel Xeon).", "Together these used 22 vCPU-minutes."]}}